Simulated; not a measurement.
{"formula": "Sr2PtCu3Sb4", "space_group": "P-4m2", "property": "plasma frequency and Fermi velocity", "method": {"name": "r²SCAN", "program": "The DFT code and BoltzTraP2 26.3.1", "known_error": "In our tests on 28 metals, its plasma frequencies missed the measured ones by 13% in the median and were mostly too high, most of all in the magnets Fe and FeSn, at 1.7 and 2.6 times the measured."}, "notes": ["BoltzTraP2 interpolated the bands from 1470 irreducible k-points. The sums over the Fermi surface are at 300 K, without spin–orbit coupling. The plasma frequency is Drude's, unscreened. All electrons are taken to have one mean free path λ, which isn't calculated. Correlations that make electrons heavier are left out."], "values": {"plasma_frequency_eV": 4.24, "rms_fermi_velocity_1e5_m_per_s": 6.35, "resistivity_times_mean_free_path_1e-16_ohm_m2": 19.4, "lowest_plasma_frequency_eV": 3.07, "highest_plasma_frequency_eV": 4.72, "resistivity_times_mean_free_path_along_best_axis_1e-16_ohm_m2": 16.1, "resistivity_times_mean_free_path_along_worst_axis_1e-16_ohm_m2": 32.8}, "structure": {"cell": {"a": 4.63, "c": 10.571}, "sites": [["Sr", "2g", 0, 0.5, 0.2386], ["Pt", "1a", 0, 0, 0], ["Cu", "1b", 0.5, 0.5, 0], ["Cu", "2g", 0, 0.5, 0.6283], ["Sb", "1c", 0.5, 0.5, 0.5], ["Sb", "1d", 0, 0, 0.5], ["Sb", "2g", 0, 0.5, 0.8712]], "relaxed_in": "r²SCAN", "starting_structure": "a calculated one from the Alexandria database"}, "ground_state": {"method": "r²SCAN", "program": "dft", "energy_above_hull_meV_per_atom": 99, "magnetic_order": "none"}, "notes_on_the_results": {"notes": ["The plasma frequency is 4.72 eV in the ab plane and 3.07 along c, with a root mean square of 4.24. On their own k-mesh, these sums have 0.39 states per eV and atom at the Fermi level.", "The resistivity times λ is 16.1 × 10⁻¹⁶ Ω m² in the ab plane and 32.8 along c, with a harmonic mean of 19.4."]}, "run_times": {"this_property": ["r²SCAN single point with band energies (10 atoms, 196 k-points, bands at 40 k-points): 70 s on 4 vCPUs (Intel Xeon).", "r²SCAN single point with band energies, 9 runs (10 atoms, 196 k-points): from 20 s (bands at 105 k-points) to 1.9 min (bands at 320 k-points) on 16 vCPUs, summing to 8.6 min.", "BoltzTraP2, band interpolation and Boltzmann transport, 5 runs (10 atoms, 6 bands): from 6 s (40 irreducible k-points) to 24 s (1,470 irreducible k-points) on 4 vCPUs (AMD EPYC), summing to 54 s.", "Together these used 2.4 vCPU-hours."]}}